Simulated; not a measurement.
{"formula": "Ag2Cd(CO3)2", "space_group": "R-3", "property": "effective masses", "method": {"name": "r²SCAN without spin–orbit coupling or phonons, as the bare bands' conductivity masses, averaged over each edge's carriers at 300 K", "program": "The DFT code and BoltzTraP2 26.3.1"}, "notes": ["A carrier's mass is the harmonic mean over directions.", "The distance to the next band is the least at one k-point, among the states within 0.1 eV of the edge.", "Coordinates of k are in the reciprocal axes of the conventional cell.", "The remaining notes are on the crystal's structure and ground state.", "r²SCAN puts Cu's and Ag's filled d levels too high, so such a compound's gap is typically 0.8 to 1.5 eV too narrow, and can close."], "caution": "Some of these results are doubtful; see the notes after them.", "structure": {"cell": {"a": 5.118, "c": 17.709}, "sites": [["Ag", "6c", 0, 0, 0.1933], ["Cd", "3a", 0, 0, 0], ["C", "6c", 0, 0, 0.4108], ["O", "18f", 0.0441, 0.2707, 0.5882]], "relaxed_in": "r²SCAN", "starting_structure": "a calculated one, made by putting other elements into a structure from the Materials Project or the Crystallography Open Database and relaxing it with the learned potential PET-OMat"}, "values": {"electron_mass_mₑ": 0.58, "electron_masses_by_direction_mₑ": {"in the ab plane": 0.46, "along c": 1.2}, "electron_density_of_states_mass_mₑ": 0.62, "effective_density_of_conduction_states_at_300_K_per_cm3": 1.2e+19, "conduction_bottom_at": "Γ", "distance_to_the_next_conduction_band_eV": 1.6, "hole_mass_mₑ": 4.6, "hole_masses_by_direction_mₑ": {"in the ab plane": 3.9, "along c": 7.3}, "hole_density_of_states_mass_mₑ": 9.6, "effective_density_of_valence_states_at_300_K_per_cm3": 7.4e+20, "valence_top_at": "zone-boundary point k = (0, 0.5, 1)", "distance_to_the_next_valence_band_eV": 0.08}, "ground_state": {"method": "r²SCAN", "program": "dft", "energy_above_hull_meV_per_atom": 37, "magnetic_order": "none"}, "notes_on_the_results": {"notes": ["The gap of these bands, 1.76 eV, is well under HSE06's with spin–orbit coupling, 3.06, so their edges may be other states than the real ones, or have other shapes."], "on_the_method": {"known_error": "We have no test on bands as narrow as its holes', whose masses depend strongly on the functional, and whose real carriers often hop as small polarons."}}, "run_times": {"this_property": ["r²SCAN single point with band energies, 2 runs (11 atoms, 81 k-points): 13 s (bands at 78 k-points) and 14 s (bands at 84 k-points) on 4 vCPUs (Intel Xeon).", "r²SCAN single point with band energies, 3 runs (11 atoms, 81 k-points): from 6 s to 10 s (both of those: bands at 320 k-points) on 16 vCPUs, summing to 26 s.", "BoltzTraP2, band interpolation and Boltzmann transport (11 atoms, 4 bands, 430 irreducible k-points): 7 s on 4 vCPUs (AMD EPYC).", "Together these used 9.2 vCPU-minutes."]}}